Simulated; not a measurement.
{"formula": "YAgGe2", "space_group": "P2_1/m", "property": "optical response and colour of a metal", "method": {"name": "r²SCAN", "program": "dft", "known_error": "In our tests on 21 metals, its reflectance near 633 nm missed the measured one by 4 percentage points in the median, but by 19 to 28 in copper, TiN and AuAl₂, and in an earlier test by 38 in VN."}, "notes": ["The spectrum is that of independent particles, without local fields or spin–orbit coupling. The free electrons' damping isn't calculated, but taken as 0.1 eV. The transitions between bands are smeared by 0.1 eV, and their lifetimes, which would smooth peaks and dips, are left out.", "A reflectance is a flat surface's at normal incidence, and the colour is that of its mirror reflection in daylight. They and ε are means over polarisations. The film is free-standing and has that mean ε, and the sunlight is AM1.5G. The sphere is far smaller than the wavelength, and a value for a range is a mean over photon energy.", "r²SCAN puts the filled d bands of Ag too high, so any transitions from them begin too low, in a true metal by some tenths of an eV.", "The lowest plasmon is taken as the first energy at which ε₁ rises through zero with an ε₂ under 2, or under 5 if that zero is sharp. The strongest peak of energy loss can lie far higher. Over 8 eV ε₁ often grazes zero, so the plasmon can be many eV wide, and another zero could have counted. Its energy hasn't been tested against measurement."], "structure": {"cell": {"a": 4.253, "b": 4.271, "c": 9.195, "beta": 102.96}, "sites": [["Y", "2e", 0.0932, 0.25, 0.2052], ["Ag", "2e", 0.7279, 0.25, 0.4973], ["Ge", "2e", 0.3113, 0.25, 0.6762], ["Ge", "2e", 0.5693, 0.25, 0.9412]], "relaxed_in": "r²SCAN", "starting_structure": "a calculated one from the Alexandria database"}, "values": {"unscreened_plasma_energy_of_free_electrons_eV": 2.78, "least_unscreened_plasma_energy_over_polarisations_eV": 2.61, "polarisation_of_plasmon_and_onset": "in the direction in which the crystal conducts best", "lowest_plasmon_eV": 14.42, "interband_onset_eV": null, "reflectance_percent": {"450 nm": 55, "550 nm": 56, "633 nm": 53, "650 nm": 52}, "permittivity_at_633_nm": {"ε1": 5.8, "ε2": 24}, "interband_ε2": {"0.5 eV": 37, "0.75 eV": 35, "1 eV": 40, "1.25 eV": 35, "1.5 eV": 29, "2 eV": 24, "3 eV": 17, "5 eV": 8.3}, "colour_CIELAB": {"L*": 79, "a*": -2, "b*": 0, "C*": 2}, "sunlight_absorbed_by_an_opaque_piece_percent": 43, "daylight_through_a_10_nm_film_percent": 18, "width_of_hyperbolic_range_eV": 0.0, "absorption_of_a_small_sphere_in_water_um2_per_um3": {"400 to 700 nm": 12, "700 to 1350 nm": 4.4}, "mean_interband_ε2_from_800_to_2500_nm": 35}, "ground_state": {"method": "r²SCAN", "program": "dft", "energy_above_hull_meV_per_atom": 94, "magnetic_order": "none"}, "notes_on_the_results": {"notes": ["The free electrons' plasma energy is 2.78 eV (3.0 along b, 2.8 at 36° from a and 2.6 at 49° from c). The plasmon is given for light polarised in the direction in which the crystal conducts best. That polarisation's ε₁ first rises through zero at 0.47 eV, but with an ε₂ of 51 that is too damped to count as a plasmon. The lowest zero that is sharp, or has little loss, is the plasmon at 14.42 eV.", "For light polarised in the direction in which the crystal conducts best, the ε₂ of the transitions between bands is already over 1 at 0.3 eV, the lowest energy that is looked at, so no onset is given. A clear window, in which it stays under 1 just above the plasmon, is looked for only where the plasmon lies under 5 eV.", "At 633 nm, by axis, ε is 2.6 + 24i along b, 5.2 + 17i at 14° from a and 9.5 + 30i at 27° from c. Depending on the polarisation, the reflectance runs from 46 to 57%, a contrast of 11 points.", "The absorption of a small sphere of it in water has no strong, clear peak between 0.5 and 5 eV, but rises to 64 μm² per μm³ by 5 eV. The sphere's plasmon needs ε₁ near −3.5 and a small ε₂.", "From 2.19 eV to 3.20 eV, ε₁ is negative for one polarisation and positive for another, and that is the widest of several such stretches. But to count as hyperbolic it has to be larger in size than ε₂ in both, and no such range is 0.05 eV wide. Within that stretch it comes nearest at 2.45 eV, where ε is −6.5 + 26i nearly perpendicular to the ab plane and 4.5 + 18i at 5° from a."]}, "run_times": {"this_property": ["r²SCAN single point with independent-particle optics (8 atoms, 360 k-points, 180-point k-mesh for the optics, 116 bands, k·p interpolation between the k-points): 2.2 min on 4 vCPUs (Intel Xeon)."]}}